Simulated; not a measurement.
{"formula": "C13H19ClGeN2", "space_group": "P-1", "property": "band gap", "method": {"name": "HSE06, without phonons or spin–orbit coupling, but for the values that name the coupling", "program": "dft", "known_error": ""}, "notes": ["Coordinates of k are in the reciprocal axes of the conventional cell."], "structure": {"cell": {"a": 7.596, "b": 9.608, "c": 10.705, "alpha": 116.5, "beta": 96.24, "gamma": 104.15}, "sites": [["N", "2i", 0.0502, 0.1047, 0.2554], ["N", "2i", 0.2551, 0.1274, 0.8717], ["H", "2i", 0.0819, 0.4024, 0.2765], ["H", "2i", 0.1201, 0.6842, 0.4715], ["H", "2i", 0.1202, 0.6815, 0.1246], ["H", "2i", 0.1818, 0.4494, 0.6852], ["H", "2i", 0.1695, 0.6415, 0.9566], ["H", "2i", 0.1922, 0.3025, 0.1428], ["H", "2i", 0.2377, 0.3163, 0.4355], ["H", "2i", 0.2319, 0.5354, 0.0433], ["H", "2i", 0.305, 0.1099, 0.4369], ["H", "2i", 0.3322, 0.9353, 0.5242], ["H", "2i", 0.3414, 0.2118, 0.2978], ["H", "2i", 0.3415, 0.3648, 0.8157], ["H", "2i", 0.3766, 0.6024, 0.2925], ["H", "2i", 0.3966, 0.5842, 0.4499], ["H", "2i", 0.3997, 0.9095, 0.1631], ["H", "2i", 0.445, 0.3689, 0.9944], ["H", "2i", 0.4667, 0.8002, 0.2429], ["H", "2i", 0.484, 0.2265, 0.045], ["H", "2i", 0.5074, 0.4822, 0.3161], ["Ge", "2i", 0.1578, 0.9365, 0.8945], ["C", "2i", 0.0363, 0.9886, 0.294], ["C", "2i", 0.0748, 0.7442, 0.4154], ["C", "2i", 0.1041, 0.3323, 0.6755], ["C", "2i", 0.1439, 0.1458, 0.7781], ["C", "2i", 0.1838, 1, 0.394], ["C", "2i", 0.2005, 0.8941, 0.4461], ["C", "2i", 0.2001, 0.2821, 0.7564], ["C", "2i", 0.2068, 0.366, 0.2595], ["C", "2i", 0.2174, 0.2494, 0.318], ["C", "2i", 0.2232, 0.6548, 0.0618], ["C", "2i", 0.3822, 0.5176, 0.3335], ["C", "2i", 0.4128, 0.7898, 0.1388], ["C", "2i", 0.4438, 0.2412, 0.9514], ["Cl", "2i", 0.3081, 0.7678, 0.7328]], "relaxed_in": "r²SCAN+rVV10", "starting_structure": "a measured one from the Crystallography Open Database"}, "values": {"band_gap_eV": 2.86, "gap_type": "direct", "valence_top_at": "zone-boundary point k = (0.5, −0.5, 0.5)", "conduction_bottom_at": "zone-boundary point k = (0.5, −0.5, 0.5)", "least_direct_gap_eV": 2.86, "band_gap_with_spin_orbit_eV": 2.86}, "ground_state": {"method": "r²SCAN+rVV10", "program": "dft", "energy_above_hull_meV_per_atom": 141, "band_gap_eV": 2.28, "magnetic_order": "none"}, "notes_on_the_results": {"notes": ["The conduction bands are as low at the zone-boundary point k = (0.5, 0, 0), to within 0.01 eV.", "Spin–orbit coupling doesn't change the gap in r²SCAN on this structure, and so is taken not to change HSE06's."]}, "run_times": {"this_property": ["HSE06 single point with band energies (72 atoms, 12 k-points, bands at 6 k-points): 43 s on 32 vCPUs (Intel Xeon).", "r²SCAN single point, 2 runs (72 atoms): 10 s (3×3×3 k-mesh) and 53 s (72 k-points) on 16 vCPUs.", "r²SCAN single point with band energies, 3 runs (72 atoms, 3×3×3 k-mesh): from 22 s (bands at 30 k-points) to 44 s (bands at 78 k-points) on 16 vCPUs (Intel Xeon), summing to 95 s.", "r²SCAN+SOC single point with band energies (72 atoms, 3×3×3 k-mesh, with a search for the band edges over many further k-points): 40 s on 16 vCPUs (Intel Xeon).", "Together these used 76 vCPU-minutes.", "Of these, the runs added for a study of the band edges with spin–orbit coupling (methods run: r²SCAN, r²SCAN+SOC) used 53 vCPU-minutes.", "A calculation may also rest on runs that weren't added for it."]}}